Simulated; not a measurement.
{"subject": "Diffusion of one Co adatom on Si(111), with one Cl on each top Si atom", "series": ["Adatoms on Si(111), with one Cl on each top Si atom, in which the adatom changes"], "substrate": "The cell has Cl₉H₉Si₅₄ and one adatom, in 11.53 × 11.53 Å at 120°, and is 26.1 Å high. The slab was cut from the bulk crystal, with 3 bilayers and an H-capped back. The lowest bilayer and its H are held. Its lattice constants are r²SCAN+rVV10's. The clean slab was relaxed in each semilocal method, also from one random shake, which found nothing lower by over 0.02 eV.", "method": {"r²SCAN+rVV10": "Plane-wave PAW in the DFT code, with a cutoff of 510 eV (the middle of a smooth one), 2 × 2 k-points centred on Γ, Gaussian smearing of 0.01 eV extrapolated to zero, and a dipole correction. Spin is collinear, with a free moment. Each site and saddle is converged to 0.03 eV/Å on DFT's own forces, and each saddle's DFT curvature along its path is negative or nearly zero, unless a doubt says otherwise. Forces had an SCF tolerance of 1e-6 eV an atom, which is looser than the default. Each energy had the default, and the program's search for lower electronic states.", "rev-vdW-DF2": "Converged in the same way in the same cell, with a cutoff of 510 eV. Its points began at r²SCAN+rVV10's, and it had no search of its own for other sites or paths.", "PBEsol": "Converged in the same way in the same cell, with a cutoff of 510 eV. Its points began at r²SCAN+rVV10's, and it had no search of its own for other sites or paths.", "HSE06+D3(BJ)": "Single points on r²SCAN+rVV10's structures, at 510 eV, with the search for lower electronic states. D3 has its published weights, under which its coefficients can jump along a path, so the barriers are HSE06's without it. Only each route's highest saddle was repeated.", "search": "The learned potential PET-OMat-S v1.0.0, corrected to this case's 60 r²SCAN+rVV10 points, proposed the structures. From 8 unlike places it found 3 sites and traced 5 paths between sites. Exchange with the surface's atoms isn't covered. Every energy here is DFT's, but which sites a saddle joins, and the stability of each point in other directions, rest on that corrected potential. Two uncorrected potentials also relaxed starts on and between the surface's caps. DFT tried 3 proposals of theirs, which gave a site under the lowest until then. One more round let routes stop at minima beneath the surface that lie above the lowest site, and gave no clearly lower route on the corrected potential.", "left_out": "The energies have no zero-point or thermal part, and no spin–orbit coupling. The cell is neutral, and the surface has no defects but those named."}, "known_errors": ["Against 87 measured barriers on flat faces, mostly of metals, r²SCAN+rVV10's median error is 26% (0.08 eV), more often too high than too low, which misses our mark of 20%. Between cases that share an adatom or a substrate and differ by over 0.1 eV, it has the right order in 169 of 186 pairs, with a mean error of 47% of the mean difference. The measurements have errors too, and those of different laboratories sometimes differ severalfold. Only 9 of them aren't on metals (Ge(001), Si(001), TiO2(110), graphene), and there the median error is 31% (0.09 eV), or 26% in PBEsol.", "Against 26 measured adsorption energies of metal atoms, nearly all on metals, r²SCAN+rVV10's median error is 26% (0.53 eV; always guessing the measured median gives 15%), and it binds too strongly in 21. That misses our mark of 10%.", "A harder search from other starts, begun on another potential, was made for 19 random cases of this sort (4 slower ones, on the less symmetric faces above all, had not ended, and may do worse). It changed 1 of 18 barriers by over 0.03 eV (+0.12 eV), and 3 more had a value in only one of the searches. Rearranged structures are only met by chance, and it met one over 0.1 eV below the usual search's lowest in 4 of those cases. In one its lowest site was 0.1 eV (3%) lower.", "Thicker or wider slabs of this sort weren't tried with an adatom."], "meanings": "An adsorption energy is from the clean slab and the free atom, and is negative where the atom binds. A barrier for hopping is the highest saddle on the lowest route that was found from the adatom's lowest site to a copy of it, less that site's energy. A structure counts as rearranged, and not as a site, if an atom of the slab has left its place, or if the adatom lies over 2 Å below where it would touch the slab from above (by covalent radii). The capping Cl isn't counted in that height, so a site may lie between the caps or under them. At a site no such Cl has come off the slab.", "doubts": ["Some of these results are doubtful; see the notes after them."], "energies_eV": {"adsorption energy": {"r²SCAN+rVV10": -3.155, "rev-vdW-DF2": -3.686, "PBEsol": -4.678, "HSE06+D3(BJ)": -1.937}, "adsorption energy in the rearranged structure": {"r²SCAN+rVV10": -3.294}}, "not_found": ["The barrier for hopping in the easiest direction isn't given in r²SCAN+rVV10, rev-vdW-DF2, PBEsol and HSE06, as r²SCAN+rVV10's lowest route climbs out of the top bilayer, in which the atom lies. That route's top lies 0.62, 0.92, 1.02 and 0.34 eV above the site."], "agreement_between_methods": ["The adsorption energy spans 2.741 eV among these 4 methods, or 81% of their mean size.", "They agree on the sign of each energy that more than one of them gives."], "sites_and_saddles_in_r²SCAN+rVV10": {"lowest site": {"nearest_neighbours_A": "2 Si at 2.27, 1 Si at 2.29, 2 Si at 2.31, 1 Si at 2.35", "height_over_the_clean_slab's_outermost_atom_A": -2.73, "most_displaced_atom_of_the_slab": "Cl, by 0.14 Å", "adatom's_Bader_charge_e": -0.27, "adatom's_Hirshfeld_moment_muB": 0.58, "cell's_moment_muB": 1.0, "highest_filled_and_lowest_empty_level_at_the_sampled_k_points_from_the_vacuum_eV": {"HSE06+D3(BJ)": [-5.74, -4.81]}, "atoms_around_the_adatom_A": "Co 0.00 0.00 0.00; Si -1.98 -1.10 -0.13; Si -0.03 2.26 -0.13; Si 1.98 -1.14 -0.13; Si 0.01 -2.19 0.74; Si 1.90 1.08 0.74; Si -1.93 1.11 0.75; Si -0.01 0.01 -3.23; Si 1.92 -1.11 -2.48; Si -1.95 -1.11 -2.48; Si -0.02 2.24 -2.48; Cl -0.01 -2.33 2.80; Cl 2.01 1.18 2.80; Cl -2.03 1.17 2.81"}, "saddle of the hop, whose barrier isn't given": {"nearest_neighbours_A": "1 Si at 2.20, 1 Si at 2.24, 1 Si at 2.29, 1 Cl at 2.37, 1 Cl at 2.38", "height_over_the_clean_slab's_outermost_atom_A": -1.18, "most_displaced_atom_of_the_slab": "Cl, by 0.18 Å", "adatom's_Hirshfeld_moment_muB": 1.16, "cell's_moment_muB": 1.0, "highest_filled_and_lowest_empty_level_at_the_sampled_k_points_from_the_vacuum_eV": {"r²SCAN+rVV10": [-5.0, -4.68], "HSE06+D3(BJ)": [-5.1, -4.57]}, "adatom's_rough_share_of_the_motion_along_the_path": 0.81, "atoms_around_the_adatom_A": "Co 0.00 0.00 0.00; Si -1.95 0.46 -0.92; Si 2.01 0.36 -0.93; Si 0.04 1.56 -1.67; Cl -1.97 0.32 1.28; Cl 2.00 0.33 1.25; Si 0.11 -2.87 -0.91; Si -1.84 -1.77 -1.66; Cl 0.10 -2.84 1.17; Si 2.07 -1.84 -1.69; Si 0.09 3.75 -0.90; Cl 0.08 3.69 1.17"}, "other site 1": {"energy_over_the_lowest_site_eV": 0.164, "nearest_neighbours_A": "3 Si at 2.40, 1 Cl at 2.50, 2 Cl at 2.52, 2 Si at 2.68, 1 Si at 2.69", "height_over_the_clean_slab's_outermost_atom_A": -1.37, "most_displaced_atom_of_the_slab": "Si, by 0.12 Å", "adatom's_Bader_charge_e": 0.45, "adatom's_Hirshfeld_moment_muB": 1.71, "cell's_moment_muB": 1.5, "atoms_around_the_adatom_A": "Co 0.00 0.00 0.00; Si 1.96 1.13 -0.80; Si -1.96 1.13 -0.80; Si 0.00 -2.26 -0.81; Cl 0.00 -2.13 1.32; Cl -1.85 1.07 1.33; Cl 1.85 1.07 1.33; Si 1.93 -1.11 -1.50; Si -1.93 -1.11 -1.50; Si 0.00 2.23 -1.50"}, "other site 2": {"energy_over_the_lowest_site_eV": 0.362, "nearest_neighbours_A": "1 Si at 2.23, 2 Si at 2.28, 2 Cl at 2.33, 1 Cl at 2.57", "height_over_the_clean_slab's_outermost_atom_A": -0.87, "most_displaced_atom_of_the_slab": "Cl, by 0.44 Å", "adatom's_Hirshfeld_moment_muB": 1.24, "cell's_moment_muB": 1.0, "highest_filled_and_lowest_empty_level_at_the_sampled_k_points_from_the_vacuum_eV": {"r²SCAN+rVV10": [-5.02, -4.61]}, "atoms_around_the_adatom_A": "Co 0.00 0.00 0.00; Si -0.65 -0.38 -2.10; Si -0.61 1.85 -1.18; Si 1.30 -1.46 -1.18; Cl -0.46 2.03 1.04; Cl 1.53 -1.41 1.04; Cl -2.13 -1.23 0.75; Si -2.54 -1.46 -1.32; Si 3.22 -0.36 -1.95; Si 1.30 2.97 -1.95; Cl 3.25 1.88 0.87; Si 3.24 1.87 -1.20"}, "rearranged structure": {"energy_over_the_lowest_site_eV": -0.139, "place": "beneath the surface", "nearest_neighbours_A": "1 Si at 2.29, 1 Si at 2.30, 1 Si at 2.41, 1 Si at 2.44, 1 Si at 2.60, 1 Si at 2.63, 1 Si at 2.65", "height_over_the_clean_slab's_outermost_atom_A": -4.67, "most_displaced_atom_of_the_slab": "Si, by 0.11 Å", "adatom's_Hirshfeld_moment_muB": 0.98, "cell's_moment_muB": 1.0, "highest_filled_and_lowest_empty_level_at_the_sampled_k_points_from_the_vacuum_eV": {"r²SCAN+rVV10": [-5.48, -4.99]}, "atoms_around_the_adatom_A": "Co 0.00 0.00 0.00; Si 0.13 -2.22 -0.57; Si -1.86 1.23 -0.56; Si 2.04 1.19 -0.46; Si -1.79 -1.03 -1.31; Si 0.21 0.13 2.59; Si 2.04 -1.04 -1.30; Si 0.12 2.30 -1.30; Si 0.18 -2.09 1.80; Si -1.73 1.21 1.81; Si 2.13 1.24 1.90; Si -1.79 -1.03 -3.65"}}, "clean_surface": {"band_edges_on_a_Γ_centred_3x3_mesh_from_the_vacuum_eV": {"r²SCAN+rVV10": [-5.93, -4.74], "HSE06+D3(BJ)": [-6.26, -4.64]}, "the_same_at_the_k_points_of_the_adatom's_runs,_which_can_miss_the_edges": {"r²SCAN+rVV10": [-5.93, -4.74], "HSE06+D3(BJ)": [-6.26, -4.64]}}, "free_atom": {"moment_muB": {"r²SCAN+rVV10": 3.0, "rev-vdW-DF2": 3.0, "PBEsol": 3.0, "HSE06+D3(BJ)": 3.0}}, "notes_on_the_results": {"doubts": ["The search met a structure in which the atom has gone beneath the surface, or displaced or reacted with its atoms, and which is 0.14 eV lower in r²SCAN+rVV10. So any barriers are those of a metastable adatom, and the barrier to that structure, which wasn't calculated, may be lower.", "In r²SCAN+rVV10 a path between sites that is lower than the hop leads down into a rearranged structure, on the corrected potential. It wasn't counted as a hop, so the atom may well sink or react before it hops, and no rates are given.", "At the lowest site the atom lies within the top layers, with six or more of their atoms around it, so it is no ordinary adatom.", "In r²SCAN+rVV10 the lowest site and other site 1 have partly filled or nearly touching levels, so the energy and moment there may depend on the cell and the k-mesh, and no polaron was sought.", "For the saddle of the hop, the program warned in HSE06+D3(BJ) that D3's coefficients switch near this geometry, which affects the adsorption energy."]}, "run_times": ["r²SCAN+rVV10 relaxation of a clean slab (72 atoms): 63 s on 16 vCPUs (AMD EPYC).", "search for sites and paths on the learned potential PET-OMat-S v1.0.0 (73 atoms): 131 s on 8 vCPUs (AMD EPYC).", "r²SCAN+rVV10 single points that steer the search in the DFT code, 11 runs (73 atoms): 64 to 1,349 s each on 16 vCPUs (AMD EPYC, AMD EPYC 9755, Intel Xeon, Intel Xeon 6975P-C, Intel Xeon Platinum 8259CL).", "search for sites and paths on the learned potential PET-OMat-S v1.0.0, corrected to the DFT points so far, 6 runs (73 atoms): 223 to 475 s each on 8 vCPUs (AMD EPYC, Intel Xeon).", "r²SCAN+rVV10 points that settle a minimum, and its search for lower states, in the DFT code, 6 runs (73 atoms): 180 to 578 s each on 16 vCPUs (AMD EPYC, Intel Xeon).", "r²SCAN+rVV10 points that settle a saddle, and its search for lower states, in the DFT code, 2 runs (73 atoms): 468 to 740 s each on 16 vCPUs (AMD EPYC, Intel Xeon).", "search for sites between the caps, on the learned potential PET-OMat-S v1.0.0 (73 atoms): 60 s on 16 vCPUs (AMD EPYC).", "search for sites between the caps, on the learned potential PET-MAD-S v1.6.0 (73 atoms): 93 s on 16 vCPUs (AMD EPYC).", "r²SCAN+rVV10 single point of a clean slab, with the search for lower states, in the DFT code (72 atoms): 93 s on 16 vCPUs (AMD EPYC).", "r²SCAN+rVV10 states of a free atom in the DFT code (1 atoms): 152 s on 8 vCPUs (AMD EPYC).", "r²SCAN+rVV10 single point of a clean slab, for its band edges, in the DFT code (72 atoms): 9 s on one H200.", "r²SCAN+rVV10 single points for the adatom's vibrations in the DFT code, 2 runs (73 atoms): 189 to 230 s each on 16 vCPUs (AMD EPYC).", "rev-vdW-DF2 relaxation of a clean slab, 2 runs (72 atoms): 29 to 135 s each on 16 vCPUs (AMD EPYC).", "rev-vdW-DF2 single point of a clean slab, with the search for lower states, in the DFT code (72 atoms): 70 s on 16 vCPUs (AMD EPYC).", "rev-vdW-DF2 states of a free atom in the DFT code (1 atoms): 67 s on 8 vCPUs (AMD EPYC).", "rev-vdW-DF2 points that settle a saddle, and its search for lower states, in the DFT code, 2 runs (73 atoms): 251 to 381 s each on 16 vCPUs (AMD EPYC, Intel Xeon).", "rev-vdW-DF2 points that settle a minimum, and its search for lower states, in the DFT code, 2 runs (73 atoms): 615 to 737 s each on 16 vCPUs (AMD EPYC, Intel Xeon).", "PBEsol relaxation of a clean slab, 2 runs (72 atoms): 15 to 85 s each on 16 vCPUs (AMD EPYC).", "PBEsol single point of a clean slab, with the search for lower states, in the DFT code (72 atoms): 77 s on 16 vCPUs (AMD EPYC).", "PBEsol states of a free atom in the DFT code (1 atoms): 52 s on 8 vCPUs (AMD EPYC).", "PBEsol points that settle a saddle, and its search for lower states, in the DFT code, 2 runs (73 atoms): 269 to 702 s each on 16 vCPUs (Intel Xeon).", "PBEsol points that settle a minimum, and its search for lower states, in the DFT code, 2 runs (73 atoms): 198 to 523 s each on 16 vCPUs (AMD EPYC, Intel Xeon).", "HSE06+D3(BJ) single point of a clean slab, with the search for lower states, in the DFT code (72 atoms): 25 s on one H200.", "HSE06+D3(BJ) states of a free atom in the DFT code (1 atoms): 136 s on 8 vCPUs (AMD EPYC).", "HSE06+D3(BJ) single point of a clean slab, for its band edges, in the DFT code (72 atoms): 11 s on one H200.", "HSE06+D3(BJ) single points, with the search for lower states, in the DFT code (73 atoms): 77 s on one H100."]}